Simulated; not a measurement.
{"subject": "Diffusion of one In adatom at a close-packed step of Pt(100)", "series": ["Adatoms at a close-packed step of Pt(100), in which the adatom changes", "In adatoms at a close-packed step of metals' fcc (100) faces, in which the substrate's metal changes"], "substrate": "The cell has Pt₈₀ and one adatom, in 11.10 × 12.72 Å at 84°, and is 23.7 Å high. It was cut from the fcc crystal (a = 3.926 Å in r²SCAN+rVV10), with close-packed rows along x, and its lowest 40 atoms are held. The slab is the vicinal (9 1 1) face, whose straight steps have no kinks and lie only four or five rows apart. The clean slab was relaxed in each semilocal method, also from one random shake, which found nothing lower by over 0.02 eV. No other reconstruction was tried, whatever the real face does.", "method": {"r²SCAN+rVV10": "Plane-wave PAW in the DFT code, with a cutoff of 570 eV (the middle of a smooth one), 3 × 3 k-points centred on Γ, Gaussian smearing of 0.15 eV extrapolated to zero, and a dipole correction. Sites and saddles were run without spin, unless a test of each found a lower magnetic state. Each site and saddle is converged to 0.03 eV/Å on DFT's own forces, and each saddle's DFT curvature along its path is negative or nearly zero, unless a doubt says otherwise. Forces had an SCF tolerance of 1e-6 eV an atom, which is looser than the default. Each energy had the default, and the program's search for lower electronic states.", "PBEsol": "Converged in the same way at its own lattice constant (-0.2%), with a cutoff of 420 eV. Its points began at r²SCAN+rVV10's, and it had no search of its own for other sites or paths.", "RPBE": "Converged in the same way at its own lattice constant (+1.7%), with a cutoff of 420 eV. Its points began at r²SCAN+rVV10's, and it had no search of its own for other sites or paths.", "search": "The learned potential PET-MAD-S v1.6.0, corrected to this case's 31 r²SCAN+rVV10 points, proposed the structures. From 25 unlike places it found 4 sites and traced 6 paths between sites, and 1 exchange with one surface atom, of which DFT followed the lowest if it came within about 0.6 eV of the hops. Every energy here is DFT's, but which sites a saddle joins, and the stability of each point in other directions, rest on that corrected potential.", "left_out": "The energies have no zero-point or thermal part, and no spin–orbit coupling. The cell is neutral, and the surface has no defects but those named."}, "known_errors": ["Against 5 measured barriers along steps, r²SCAN+rVV10's median error is 35% (0.27 eV), and against 10 measured Ehrlich–Schwoebel barriers it is 0.15 eV (120% of their mean size), with 0.68 eV the worst. PBEsol's are 39% and 136%, and RPBE's 30% and 98%. Always guessing the median measured value would err by 18% and 0.05 eV (44%), so both miss our marks. It was noticed afterwards that one measured descent probably counts from a trap at the step's brink. Counted so, r²SCAN+rVV10's median error falls to 0.10 eV (85%), which still misses. Real steps have kinks, at which descent can be easier. On flat faces, mostly of metals, r²SCAN+rVV10's barriers have a median error of 26% against 87 measurements, which misses our mark of 20%.", "Against 26 measured adsorption energies of metal atoms, nearly all on metals, r²SCAN+rVV10's median error is 26% (0.53 eV; always guessing the measured median gives 15%), and it binds too strongly in 21. That misses our mark of 10%.", "A harder search from other starts, begun on another potential, was made for 7 random cases of this sort (1 slower one had not ended, and may do worse). It changed none of 27 barriers by over 0.03 eV, and 1 more had a value in only one of the searches. Rearranged structures are only met by chance, and it met one over 0.1 eV below the usual search's lowest in none of those cases.", "In 4 random cases at steps, one more layer with a finer k-mesh and more vacuum changed barriers by a mean of 0.02 eV (4% of their mean size) and at most 0.05 eV, and adsorption energies by a mean of 0.01 eV (1% or less of their mean size) and at most 0.01 eV. It changed one case's Ehrlich–Schwoebel barriers by more, from +0.09 to -0.06 eV by a hop, and from -0.07 to -0.16 by exchange. Wider terraces weren't tried. "], "meanings": "An adsorption energy is from the clean slab and the free atom, and is negative where the atom binds. The terrace's hop runs along the step, between the first and second rows behind the edge's own. A barrier for descending counts from the lowest site at the brink, or from the terrace's if the brink has none. An Ehrlich–Schwoebel barrier is the descent's saddle less that of the terrace's hop. In an exchange the adatom takes the place of an atom of the edge, and pushes it out to the step's foot. Exchange on the terrace and along the foot isn't covered, though on some (100) faces it is the terrace's easier move.", "doubts": ["Some of these results are doubtful; see the notes after them."], "energies_eV": {"barrier for hopping on the terrace": {"r²SCAN+rVV10": 0.619, "PBEsol": 0.624, "RPBE": 0.433}, "barrier for hopping along the step's foot": {"r²SCAN+rVV10": 0.42, "PBEsol": 0.419, "RPBE": 0.326}, "barrier for descending by a hop": {"r²SCAN+rVV10": 0.7, "PBEsol": 0.71, "RPBE": 0.468}, "Ehrlich–Schwoebel barrier, by a hop": {"r²SCAN+rVV10": 0.204, "PBEsol": 0.17, "RPBE": 0.114}, "barrier for descending by exchange": {"r²SCAN+rVV10": 0.891, "PBEsol": 1.038, "RPBE": 0.797}, "Ehrlich–Schwoebel barrier, by exchange": {"r²SCAN+rVV10": 0.395, "PBEsol": 0.498, "RPBE": 0.443}, "energy at the step's foot, from the terrace": {"PBEsol": -0.226, "RPBE": -0.147}, "adsorption energy at the step's foot": {"r²SCAN+rVV10": -4.966, "PBEsol": -4.83, "RPBE": -3.785}}, "agreement_between_methods": ["The barrier for hopping along the step's foot spans 0.094 eV among these 3 methods, or 24% of their mean size.", "The adsorption energy at the step's foot spans 1.181 eV among these 3 methods, or 26% of their mean size.", "Of descent by a hop and descent by exchange, descent by a hop is lower in r²SCAN+rVV10, PBEsol and RPBE.", "They agree on the sign of each energy that more than one of them gives."], "rates_per_second": {"about": "At 25, 100, 250 and 400 °C, for crossing one copy of that saddle from the site that its barrier counts from, by transition-state theory with no tunnelling or recrossing. Every method takes r²SCAN+rVV10's prefactors, which treat the adatom alone, on a held slab, as a quantum harmonic oscillator. The prefactors haven't been checked against measurements, and an error of 0.1 eV in a barrier changes a rate 49-fold at 25 °C and 5.6-fold at 400 °C.", "hopping on the terrace": {"prefactor": "4.0e12, 4.0e12, 4.0e12, 4.0e12 (from vibrations of 3.0, 3.1 and 3.9 THz at the site, and 2.3 and 3.9 THz across the saddle)", "r²SCAN+rVV10": "1.4e2, 1.7e4, 4.3e6, 9.2e7", "PBEsol": "1.1e2, 1.5e4, 3.9e6, 8.4e7", "RPBE": "1.9e5, 5.6e6, 2.7e8, 2.3e9", "fastest_over_slowest": "1.7e3, 3.8e2, 69, 27"}, "hopping along the step's foot": {"prefactor": "3.2e12, 3.2e12, 3.2e12, 3.2e12 (from vibrations of 2.7, 3.5 and 3.9 THz at the site, and 2.7 and 4.1 THz across the saddle)", "r²SCAN+rVV10": "2.5e5, 6.8e6, 2.9e8, 2.3e9", "PBEsol": "2.6e5, 7.0e6, 2.9e8, 2.3e9", "RPBE": "9.9e6, 1.3e8, 2.3e9, 1.1e10", "fastest_over_slowest": "39, 19, 8, 5.1"}, "descending by a hop": {"prefactor": "3.6e12, 3.5e12, 3.5e12, 3.5e12 (from vibrations of 2.9, 2.9 and 3.9 THz at the site, and 2.3 and 4.0 THz across the saddle)", "r²SCAN+rVV10": "5.2e0, 1.2e3, 6.4e5, 2.0e7", "PBEsol": "3.5e0, 9.1e2, 5.1e5, 1.7e7", "RPBE": "4.4e4, 1.7e6, 1.1e8, 1.1e9", "fastest_over_slowest": "1.2e4, 1.9e3, 2.1e2, 65"}, "descending by exchange": {"prefactor": "4.0e12, 4.0e12, 4.0e12, 4.0e12 (assumed to be that for hopping on the terrace, so these rates may be tenfold off or more)", "r²SCAN+rVV10": "3.5e-3, 3.7e0, 1.0e4, 8.4e5", "PBEsol": "1.1e-5, 3.8e-2, 4.0e2, 6.7e4", "RPBE": "1.3e-1, 6.9e1, 8.3e4, 4.3e6", "fastest_over_slowest": "1.2e4, 1.8e3, 2.1e2, 64"}}, "sites_and_saddles_in_r²SCAN+rVV10": {"terrace site": {"nearest_neighbours_A": "4 Pt at 2.69", "distance_beyond_the_edge's_row_A": -4.07, "height_over_the_edge's_row_A": 1.94, "most_displaced_atom_of_the_slab": "Pt, by 0.10 Å", "adatom's_Bader_charge_e": 0.72, "adatom's_Hirshfeld_moment_muB": 0.0, "change_in_the_work_function_eV": -0.38, "atoms_around_the_adatom_A": "In 0.00 0.00 0.00; Pt 1.44 -1.18 -1.94; Pt -1.44 -1.18 -1.94; Pt 1.44 1.65 -1.57; Pt -1.43 1.65 -1.57; Pt 0.00 0.50 -3.66"}, "saddle on the terrace": {"energy_over_the_terrace_site_eV": 0.619, "nearest_neighbours_A": "2 Pt at 2.65", "distance_beyond_the_edge's_row_A": -4.05, "height_over_the_edge's_row_A": 2.38, "most_displaced_atom_of_the_slab": "Pt, by 0.07 Å", "adatom's_Bader_charge_e": 0.65, "adatom's_Hirshfeld_moment_muB": 0.0, "change_in_the_work_function_eV": -0.44, "adatom's_rough_share_of_the_motion_along_the_path": 0.98, "atoms_around_the_adatom_A": "In 0.00 0.00 0.00; Pt 0.00 1.70 -2.02; Pt 0.00 -1.12 -2.40; Pt -2.77 -1.07 -2.43; Pt 2.77 -1.07 -2.43; Pt 2.78 1.67 -2.06; Pt -2.77 1.67 -2.06"}, "site at the brink": {"energy_over_the_terrace_site_eV": 0.123, "nearest_neighbours_A": "2 Pt at 2.70, 2 Pt at 2.72", "distance_beyond_the_edge's_row_A": -1.32, "height_over_the_edge's_row_A": 1.92, "most_displaced_atom_of_the_slab": "Pt, by 0.11 Å", "adatom's_Bader_charge_e": 0.69, "adatom's_Hirshfeld_moment_muB": 0.0, "change_in_the_work_function_eV": -0.4, "atoms_around_the_adatom_A": "In 0.00 0.00 0.00; Pt 1.43 -1.16 -1.97; Pt -1.43 -1.16 -1.97; Pt -1.43 1.62 -1.64; Pt 1.43 1.62 -1.64; Pt 0.00 0.58 -3.71"}, "saddle of the descent by a hop": {"energy_over_the_terrace_site_eV": 0.823, "nearest_neighbours_A": "2 Pt at 2.64", "distance_beyond_the_edge's_row_A": 0.58, "height_over_the_edge's_row_A": 2.21, "most_displaced_atom_of_the_slab": "Pt, by 0.07 Å", "adatom's_Bader_charge_e": 0.63, "adatom's_Hirshfeld_moment_muB": 0.0, "change_in_the_work_function_eV": -0.56, "adatom's_rough_share_of_the_motion_along_the_path": 1.0, "atoms_around_the_adatom_A": "In 0.00 0.00 0.00; Pt 1.42 -0.23 -2.21; Pt -1.42 -0.23 -2.21; Pt 0.00 1.63 -3.62; Pt 1.39 -2.93 -2.62; Pt -1.39 -2.93 -2.62"}, "saddle of the descent by exchange": {"energy_over_the_terrace_site_eV": 1.013, "nearest_neighbours_A": "2 Pt at 2.57, 1 Pt at 2.65, 2 Pt at 3.02", "distance_beyond_the_edge's_row_A": -0.73, "height_over_the_edge's_row_A": 1.19, "most_displaced_atom_of_the_slab": "Pt, by 1.57 Å, with its neighbours 1 Pt at 2.52, 1 In at 2.57, 1 Pt at 2.70, 1 Pt at 2.72 Å", "adatom's_Bader_charge_e": 0.83, "adatom's_Hirshfeld_moment_muB": 0.0, "change_in_the_work_function_eV": -0.3, "adatom's_rough_share_of_the_motion_along_the_path": 0.53, "atoms_around_the_adatom_A": "In 0.00 0.00 0.00; Pt -1.19 2.24 -0.37; Pt -0.81 -2.00 -1.40; Pt 2.27 0.93 -1.00; Pt 0.61 -0.06 -2.96; Pt 2.01 -1.80 -1.37; Pt 0.65 2.68 -2.32; Pt -2.06 -0.09 -2.98; Pt -3.50 1.00 -1.02; Pt -3.53 -1.78 -1.41"}, "site at the step's foot": {"nearest_neighbours_A": "1 Pt at 2.73, 3 Pt at 2.74, 1 Pt at 2.79", "distance_beyond_the_edge's_row_A": 2.89, "height_over_the_edge's_row_A": 0.2, "most_displaced_atom_of_the_slab": "Pt, by 0.15 Å", "adatom's_Bader_charge_e": 0.8, "adatom's_Hirshfeld_moment_muB": 0.0, "change_in_the_work_function_eV": -0.27, "atoms_around_the_adatom_A": "In 0.00 0.00 0.00; Pt -1.42 1.70 -1.60; Pt 1.42 1.70 -1.60; Pt 1.47 -1.01 -2.09; Pt -1.46 -1.01 -2.09; Pt 0.00 -2.73 -0.58; Pt 0.00 0.54 -3.82; Pt 2.81 -2.84 -0.62; Pt -2.81 -2.84 -0.62"}, "saddle along the step's foot": {"energy_over_the_terrace_site_eV": 0.165, "nearest_neighbours_A": "1 Pt at 2.63, 1 Pt at 2.74, 1 Pt at 2.86, 1 Pt at 2.88", "distance_beyond_the_edge's_row_A": 2.52, "height_over_the_edge's_row_A": 0.57, "most_displaced_atom_of_the_slab": "Pt, by 0.28 Å", "adatom's_Bader_charge_e": 0.75, "adatom's_Hirshfeld_moment_muB": 0.0, "change_in_the_work_function_eV": -0.28, "adatom's_rough_share_of_the_motion_along_the_path": 0.99, "atoms_around_the_adatom_A": "In 0.00 0.00 0.00; Pt -0.02 -0.62 -2.55; Pt -0.02 2.06 -1.82; Pt 1.38 -2.34 -0.90; Pt -1.42 -2.34 -0.90; Pt 2.79 -0.53 -2.31; Pt -2.83 -0.53 -2.31; Pt 2.74 2.11 -2.01; Pt -2.79 2.11 -2.02"}}, "clean_surface": {"work_function_eV": {"r²SCAN+rVV10": 5.72, "PBEsol": 5.71, "RPBE": 5.43}}, "free_atom": {"moment_muB": {"r²SCAN+rVV10": 1.0, "PBEsol": 1.0, "RPBE": 1.0}}, "notes_on_the_results": {"doubts": ["For the terrace site, saddle on the terrace, site at the brink, saddle of the descent by a hop, saddle of the descent by exchange, site at the step's foot, saddle along the step's foot and clean slab, the program warned in r²SCAN+rVV10 that it couldn't rule out a lower magnetic state."]}, "run_times": ["r²SCAN+rVV10 relaxation of a bulk metal in the DFT code (1 atoms): 10 s on 8 vCPUs (AMD EPYC).", "r²SCAN+rVV10 relaxation of a clean slab (80 atoms): 2,589 s on 16 vCPUs (AMD EPYC).", "search for sites and paths on the learned potential PET-MAD-S v1.6.0 (81 atoms): 226 s on 8 vCPUs (Intel Xeon).", "r²SCAN+rVV10 single points that steer the search in the DFT code, 4 runs (81 atoms): 23 to 30 s each on one H100.", "search for sites and paths on the learned potential PET-MAD-S v1.6.0, corrected to the DFT points so far, 2 runs (81 atoms): 449 to 479 s each on 8 vCPUs (AMD EPYC, Intel Xeon).", "r²SCAN+rVV10 points that settle a minimum, and its search for lower states, in the DFT code, 3 runs (81 atoms): 89 to 114 s each on one H100.", "r²SCAN+rVV10 points that settle a saddle, and its search for lower states, in the DFT code, 4 runs (81 atoms): 94 to 108 s each on one H100.", "r²SCAN+rVV10 single point of a clean slab, with the search for lower states, in the DFT code (80 atoms): 2,770 s on 16 vCPUs (Intel Xeon 6975P-C).", "r²SCAN+rVV10 states of a free atom in the DFT code (1 atoms): 224 s on 8 vCPUs (AMD EPYC).", "r²SCAN+rVV10 single points for the adatom's vibrations in the DFT code, 6 runs (81 atoms): 29 to 37 s each on one H100.", "PBEsol relaxation of a bulk metal in the DFT code (1 atoms): 7 s on 8 vCPUs (AMD EPYC).", "PBEsol relaxation of a clean slab, 2 runs (80 atoms): 91 to 442 s each on 16 vCPUs (AMD EPYC, Intel Xeon).", "PBEsol single point of a clean slab, with the search for lower states, in the DFT code (80 atoms): 520 s on 16 vCPUs (Intel Xeon).", "PBEsol states of a free atom in the DFT code (1 atoms): 49 s on 8 vCPUs (AMD EPYC).", "PBEsol points that settle a minimum, and its search for lower states, in the DFT code, 3 runs (81 atoms): 37 to 48 s each on one H100.", "PBEsol points that settle a saddle, and its search for lower states, in the DFT code, 4 runs (81 atoms): 30 to 43 s each on one H100.", "RPBE relaxation of a bulk metal in the DFT code (1 atoms): 8 s on 8 vCPUs (AMD EPYC).", "RPBE relaxation of a clean slab, 2 runs (80 atoms): 91 to 524 s each on 16 vCPUs (Intel Xeon, Intel Xeon 6975P-C).", "RPBE single point of a clean slab, with the search for lower states, in the DFT code (80 atoms): 491 s on 16 vCPUs (Intel Xeon).", "RPBE states of a free atom in the DFT code (1 atoms): 86 s on 8 vCPUs (AMD EPYC).", "RPBE points that settle a minimum, and its search for lower states, in the DFT code, 3 runs (81 atoms): 31 to 58 s each on one H100.", "RPBE points that settle a saddle, and its search for lower states, in the DFT code, 4 runs (81 atoms): 34 to 36 s each on one H100."]}